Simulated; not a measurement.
{"formula": "Na2CrH2F8", "space_group": "C2/m", "property": "electronic permittivity and Born charges", "method": {"name": "HSE06 perturbation theory, with the ions held, on the structure from r²SCAN+U (U = 1 eV on Cr), in its magnetic order", "program": "dft", "known_error": "In our tests of HSE06 on 15 magnetic insulators, beside four in which it gave no value or didn't finish, the electronic permittivity was typically 6% from the measured one, and no crystal's mean error was much over 10%, except in two compounds of Eu, whose values were 20 and 51% too high, but no tested crystal was molecular or hydrogen-bonded."}, "notes": ["The indices and the reflectance, at normal incidence, hold well below the gap and above the vibrations, and the polarisability is by Clausius and Mossotti's relation. A single permittivity is a mean over directions, and the single index and the reflectance follow from the mean electronic permittivity. The principal indices are listed lowest first, and the birefringence is their spread.", "Tensors have x along a and y in the plane of a and b, and a Born tensor is that of the atom at its site's listed position, with a row for each direction of the field. An element's sites are numbered in the structure's order.", "The structure's stability wasn't tested in HSE06.", "The remaining notes are on the crystal's structure and ground state.", "In our tests on five chlorides and bromides, the gap in r²SCAN with a U was up to 1.5 eV too narrow. We have tested no fluoride, whose gap may be several eV too narrow.", "r²SCAN+U can choose the wrong magnetic order, or give one to a crystal that really has none."], "caution": "Some of these results are doubtful; see the notes after them.", "structure": {"cell": {"a": 7.347, "b": 7.891, "c": 5.361, "beta": 115.1}, "sites": [["Na", "4g", 0, 0.2622, 0], ["Cr", "2c", 0, 0, 0.5], ["H", "4i", 0.3446, 0, 0.2768], ["F", "4i", 0.142, 0, 0.2784], ["F", "4i", 0.4577, 0, 0.2298], ["F", "8j", 0.1606, 0.1618, 0.7236]], "relaxed_in": "r²SCAN+U (U = 1 eV on Cr)", "starting_structure": "a calculated one from the Materials Project"}, "values": {"electronic_permittivity": 2.12, "refractive_index": 1.46, "principal_refractive_indices": [1.45, 1.451, 1.468], "birefringence": 0.018, "reflectance_below_the_gap": 0.035, "electronic_polarisability_Å3_per_formula_unit": 9.14, "electronic_permittivity_tensor": [[2.15, 0, 0.01], [0, 2.11, 0], [0.01, 0, 2.11]], "born_charges_e": [{"site": "Na", "mean": 1.16, "tensor": [[1.08, 0, 0.01], [0, 1.17, 0], [0.02, 0, 1.24]]}, {"site": "Cr", "mean": 3.9, "tensor": [[3.65, 0, 0.1], [0, 4.06, 0], [0.29, 0, 3.98]]}, {"site": "H", "mean": 0.85, "tensor": [[1.57, 0, -0.08], [0, 0.5, 0], [-0.26, 0, 0.49]]}, {"site": "F1", "mean": -1.09, "tensor": [[-1.8, 0, 0.56], [0, -0.58, 0], [0.57, 0, -0.9]]}, {"site": "F2", "mean": -0.8, "tensor": [[-1.14, 0, 0.1], [0, -0.63, 0], [0.15, 0, -0.63]]}, {"site": "F3", "mean": -1.03, "tensor": [[-0.77, -0.36, -0.32], [-0.33, -1.24, -0.58], [-0.31, -0.55, -1.09]]}]}, "ground_state": {"method": "r²SCAN+U", "program": "dft", "energy_above_hull_meV_per_atom": 0, "magnetic_order": "ferromagnetic", "kind_of_order_is_decided_in_this_method": false}, "notes_on_the_results": {"notes": ["Where the gap without exact exchange is narrow or closed, as it is here, HSE06's electronic permittivity can be far off.", "The remaining notes are on the crystal's structure and ground state.", "The magnetic order is undecided, since the lowest states are too close to rank with confidence.", "The gap depends on the order: in r²SCAN+U and on the same k-points, another state, with opposed spins and no net moment, has a gap that is 0.07 eV wider."]}, "run_times": {"this_property": ["HSE06 single point (13 atoms, 60 k-points, spin-polarised): 3.7 min on 16 vCPUs (AMD EPYC).", "HSE06 DFPT permittivity and Born charges with their ground state (13 atoms, 60 k-points, further k-points of its own for the field's response, spin-polarised): 2.3 min on 32 vCPUs (AMD EPYC).", "Together these used 2.2 vCPU-hours."]}}